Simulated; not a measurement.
{"formula": "MgHf4Ru5", "space_group": "P4/mmm", "property": "relaxed structure and formation energy", "method": {"name": "r²SCAN", "program": "dft", "known_error": "On alloys and other crystals with few anions or none in our tests, it missed measured formation enthalpies by 0.05 eV per atom and volumes by 1.5% on average. Its competing phases and elements may have used any of our builds. Put on one zero, their energies agreed within 0.13 meV per atom in nine of ten, but about one magnetic run in fifty ended in another state."}, "notes": ["A learned potential took the relaxation's first steps, and DFT finished it. No distortion of lower symmetry was looked for, except any that an order of spins or orbitals brings, so the crystal may be unstable against one.", "The values with spin–orbit coupling rest on a further run, with no atom moved. All the others leave it out.", "The hull is built from a list of measured and predicted phases of these elements, in the same method. Most of those were relaxed by a learned potential and then loosely by DFT, which in a few left the potential's cell as it was.", "In our tests the cohesive energies of 22 transition metals missed by 0.4 eV per atom on average, and a compound carries its elements' errors in proportion.", "The states at the Fermi level are averaged over about 0.1 eV.", "A label such as Hf1 counts that element's sites, in the structure's order.", "The formation energy is relative to hcp Mg, hcp Hf and hcp Ru.", "Our list of phases has no other structure of this formula, so none was compared."], "structure": {"cell": {"a": 3.22, "c": 15.94}, "sites": [["Mg", "1a", 0, 0, 0], ["Hf", "2g", 0, 0, 0.1923], ["Hf", "2g", 0, 0, 0.3975], ["Ru", "1d", 0.5, 0.5, 0.5], ["Ru", "2h", 0.5, 0.5, 0.1006], ["Ru", "2h", 0.5, 0.5, 0.2995]], "relaxed_in": "r²SCAN", "before_relaxation": {"source": "a calculated one from the Alexandria database", "space_group": "P4/mmm", "cell": {"a": 3.235, "c": 16.027}, "sites": [["Mg", "1a", 0, 0, 0], ["Hf", "2g", 0, 0, 0.1922], ["Hf", "2g", 0, 0, 0.3974], ["Ru", "1d", 0.5, 0.5, 0.5], ["Ru", "2h", 0.5, 0.5, 0.1013], ["Ru", "2h", 0.5, 0.5, 0.2996]]}}, "values": {"formation_energy_eV_per_atom": -0.697, "energy_above_hull_meV_per_atom": 27, "cohesive_energy_eV_per_atom": 6.56, "band_gap_eV": 0.0, "states_at_fermi_level_per_eV_per_atom": 0.36, "unenhanced_sommerfeld_coefficient_mJ_per_K2_per_mol_of_atoms": 0.86, "density_g_per_cm3": 12.5, "volume_Å3_per_atom": 16.52, "magnetic_order": "none", "formation_energy_with_spin_orbit_eV_per_atom": -0.704, "band_gap_with_spin_orbit_eV": 0.0, "states_at_fermi_level_with_spin_orbit_per_eV_per_atom": 0.37, "dimensions_of_bonding": 3, "is_polar": false, "nearest_neighbours_Å": {"Hf–Ru": 2.71, "Mg–Ru": 2.78}, "neighbours": {"Mg": "8 Ru at 2.78 Å, 2 Hf at 3.07 Å and 4 Mg at 3.22 Å", "Hf1": "8 Ru (4 at 2.71 and 4 at 2.85 Å), 1 Mg at 3.07 Å and 5 Hf (4 at 3.22 and 1 at 3.27 Å)", "Hf2": "8 Ru (4 at 2.76 and 4 at 2.80 Å) and 6 Hf (4 at 3.22 and 2 at 3.27 Å)", "Ru1": "8 Hf at 2.80 Å and 6 Ru (2 at 3.20 and 4 at 3.22 Å)", "Ru2": "4 Hf at 2.71 Å, 4 Mg at 2.78 Å and 6 Ru (1 at 3.17, 1 at 3.21 and 4 at 3.22 Å)", "Ru3": "8 Hf (4 at 2.76 and 4 at 2.85 Å) and 6 Ru (1 at 3.17, 1 at 3.20 and 4 at 3.22 Å)"}, "lowest_mixture_of_other_formulas": [{"formula": "MgHf5Ru6", "space_group": "Immm", "share_of_atoms": 0.96, "formation_energy_eV_per_atom": -0.749, "structure_is_by_analogy": true}, {"formula": "Mg3Ru2", "space_group": "P4_132", "share_of_atoms": 0.033, "formation_energy_eV_per_atom": -0.138, "structure_is_from": "the Materials Project"}, {"formula": "Ru", "share_of_atoms": 0.007}], "energy_above_that_mixture_meV_per_atom": 27}, "notes_on_the_results": {"notes": ["No lower state came from starting with parallel or opposed spins."]}, "run_times": {"relaxation_and_ground_state": ["The learned potential PET-MAD, first guess at the structure, which DFT may not use (10 atoms): 10 s on 4 vCPUs (Intel Xeon).", "r²SCAN single point, 7 runs (10 atoms): from 12 s (256 k-points, light settings) to 30 s (256 k-points, spin-polarised, light settings) on 4 vCPUs (AMD EPYC), summing to 2.4 min.", "r²SCAN single point, 4 runs (20 atoms, 128 k-points, spin-polarised, light settings): 14 to 39 s each on 16 vCPUs, summing to 93 s.", "r²SCAN relaxation (10 atoms, 256 k-points, 6 steps): 9 s on 16 vCPUs (AMD EPYC).", "r²SCAN single point with band energies (10 atoms, 288 k-points, bands at 145 k-points): 11 s on 16 vCPUs (AMD EPYC).", "r²SCAN single point with density of states (10 atoms, 162 k-points, 1,296-point k-mesh for the density of states): 24 s on 4 vCPUs (AMD EPYC).", "r²SCAN+SOC single point with density of states (10 atoms, 162 k-points, 1,296-point k-mesh for the density of states): 33 s on 16 vCPUs (AMD EPYC).", "Together these used 51 vCPU-minutes."]}}